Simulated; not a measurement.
{"formula": "Cu3Si", "space_group": "Pmmn", "property": "relaxed structure and formation energy", "method": {"name": "r²SCAN", "program": "dft", "known_error": "On alloys and other crystals with few anions or none in our tests, it missed measured formation enthalpies by 0.05 eV per atom and volumes by 1.5% on average. Its competing phases and elements may have used one too. Put on one zero, their energies agreed within 0.13 meV per atom in nine of ten, but about one magnetic run in fifty ended in another state."}, "notes": ["A learned potential took the relaxation's first steps, and DFT finished it. No distortion of lower symmetry was looked for, except any that an order of spins or orbitals brings, so the crystal may be unstable against one.", "The hull is built from a list of measured and predicted phases of these elements, in the same method. Most of those were relaxed by a learned potential and then loosely by DFT, which in a few left the potential's cell as it was.", "In our tests the cohesive energies of 22 transition metals missed by 0.4 eV per atom on average, and a compound carries its elements' errors in proportion.", "The states at the Fermi level are averaged over about 0.1 eV.", "A label such as Cu1 counts that element's sites, in the structure's order.", "The formation energy is relative to fcc Cu and diamond Si."], "values": {"formation_energy_eV_per_atom": -0.064, "energy_above_hull_meV_per_atom": 12, "cohesive_energy_eV_per_atom": 4.15, "band_gap_eV": 0.0, "states_at_fermi_level_per_eV_per_atom": 0.24, "unenhanced_sommerfeld_coefficient_mJ_per_K2_per_mol_of_atoms": 0.58, "density_g_per_cm3": 7.8, "volume_Å3_per_atom": 11.63, "magnetic_order": "none", "dimensions_of_bonding": 3, "is_polar": false, "nearest_neighbours_Å": {"Cu–Si": 2.5, "Cu–Cu": 2.51}, "neighbours": {"Cu1": "8 Cu (2 at 2.51, 4 at 2.54 and 2 at 2.61 Å) and 4 Si (2 at 2.52 and 2 at 2.57 Å) [anticuboctahedron]", "Cu2": "4 Si (2 at 2.50, 1 at 2.51 and 1 at 2.63 Å) and 8 Cu at 2.51 to 2.61 Å [anticuboctahedron]", "Si": "12 Cu at 2.50 to 2.63 Å [anticuboctahedron]"}, "shortest_distances_of_other_pairs_Å": {"Si–Si": 3.65}, "lowest_mixture_of_other_formulas": [{"formula": "Cu4Si", "space_group": "P2_13", "share_of_atoms": 0.938, "formation_energy_eV_per_atom": -0.081, "structure_is_from": "our own calculations"}, {"formula": "Si", "share_of_atoms": 0.062}], "energy_above_that_mixture_meV_per_atom": 12}, "measured": ["Measured on Cu3Si (phase not stated): formation enthalpy -13.6 kJ/mol, or -0.0352 eV/atom.", "Measured on Cu3Si (phase not stated): formation enthalpy -13.6 kJ/mol."], "structure": {"origin_choice": 2, "cell": {"a": 4.083, "b": 5.134, "c": 4.44}, "sites": [["Cu", "2a", 0.25, 0.25, 0.1528], ["Cu", "4e", 0.25, 0.0008, 0.666], ["Si", "2b", 0.25, 0.75, 0.1816]], "relaxed_in": "r²SCAN", "before_relaxation": {"source": "a calculated one from the Alexandria database", "space_group": "Pmmn", "origin_choice": 2, "cell": {"a": 4.117, "b": 5.288, "c": 4.437}, "sites": [["Cu", "2a", 0.25, 0.25, 0.1553], ["Cu", "4e", 0.25, 0.0011, 0.6678], ["Si", "2b", 0.25, 0.75, 0.1822]]}}, "notes_on_the_results": {"notes": ["Another structure of this formula, one built by analogy in space group Cmcm, lies 4 meV per atom above the crystal, which counts as a tie, and has nearly the same volume.", "The relaxed crystal is itself among the listed phases, one built by analogy.", "No lower state came from starting with parallel spins."]}, "run_times": {"relaxation_and_ground_state": ["The learned potential PET-MAD, first guess at the structure, which DFT may not use (8 atoms): 13 s on 4 vCPUs (AMD EPYC).", "r²SCAN single point, 5 runs (8 atoms): from 7 s (360 k-points, light settings) to 11 s (896 k-points) on 4 vCPUs (AMD EPYC), summing to 46 s.", "r²SCAN relaxation, 2 runs (8 atoms): 9 s (420 k-points, 5 steps) and 12 s (896 k-points, 6 steps) on 16 vCPUs (AMD EPYC).", "r²SCAN single point with band energies (8 atoms, 490 k-points, bands at 380 k-points): 9 s on 16 vCPUs (AMD EPYC).", "Together these used 12 vCPU-minutes."]}}